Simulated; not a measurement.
{"formula": "SrPr2Sc2O7", "space_group": "I4/mmm", "property": "phonon spectrum", "method": {"name": "harmonic phonons by finite displacements in r²SCAN", "program": "Our DFT code for the forces and phonopy 4.13 for the interpolation, with our own scripts for the force constants and sums", "known_error": "In our tests of r²SCAN, 11 of 136 crystals with a measured structure had an imaginary mode, and in 7 crystals whose lowest mode was at 20i to 73i cm⁻¹, VASP's lay within 9 cm⁻¹ of it."}, "notes": ["The force constants are from frozen waves at 10 distinct wavevectors, on a superlattice that is at least 11 Å across.", "The LO–TO splitting is from Born charges and ε∞ found by perturbation theory in our DFT code with r²SCAN.", "The optical frequencies at Γ are without the shift of the longitudinal modes.", "The zone's boundary is listed only where a wave doubles the cell.", "The dispersion's lines are in the reciprocal axes of the conventional cell, and run from Γ up to the wave that doubles the primitive cell. A point with * is interpolated, which is least sure for the lowest branches, and can make a real mode imaginary. At ζ = 0 the longitudinal modes have their shift for that direction.", "A negative frequency is an imaginary one.", "Wavevectors q are in the reciprocal axes of the conventional cell.", "Our tests of these vibrations against measurement had no crystal with a partly filled 4f shell in the core.", "The remaining notes are on the crystal's structure and ground state.", "Pr is calculated as trivalent, with its 4f electrons held in the core, so their moment and levels are left out. Its PAW file is pslibrary's, regenerated with an added f projector that was set by agreement with VASP.", "Pr's filled 4f level can really lie above the anions' bands, and narrow the gap greatly.", "The gap in r²SCAN is usually too narrow, unless a real 4f level lies inside it."], "caution": "Some of these results are doubtful; see the notes after them.", "values": {"has_imaginary_modes": true, "most_imaginary_frequency_cm-1": -166, "most_imaginary_at": "q = (1/2, 1/2, 0)", "highest_frequency_cm-1": 790, "optical_frequencies_at_gamma_cm-1": [-29, -29, 27, 27, 35, 35, 91, 150, 150, 187, 187, 189, 205, 224, 224, 228, 236, 259, 259, 270, 304, 309, 309, 318, 318, 492, 505, 544, 617, 617, 618, 618, 697], "highest_longitudinal_frequency_at_gamma_cm-1": 734, "frequencies_at_zone_boundary_cm-1": {"q = (1/2, 1/2, 0)": [-166, -137, -111, -61, 24, 27, 71, 82, 89, 121, 124, 148, 154, 154, 181, 220, 227, 265, 308, 321, 332, 352, 363, 420, 428, 431, 434, 443, 444, 502, 506, 580, 603, 604, 784, 790], "q = (1/2, 0, 1/2)": [-102, -26, 43, 72, 84, 88, 88, 111, 126, 133, 134, 164, 176, 198, 213, 240, 247, 263, 272, 277, 300, 311, 312, 317, 345, 379, 394, 452, 461, 528, 533, 588, 609, 610, 737, 749], "q = (0, 0, 1)": [-18, -18, 14, 14, 25, 25, 74, 74, 93, 111, 114, 114, 169, 209, 209, 210, 215, 215, 225, 239, 258, 258, 276, 311, 311, 317, 317, 461, 484, 504, 617, 617, 618, 618, 645, 734]}, "dispersion_cm-1": {"(ζ, 0, 0)": {"ζ = 0": [-29, -23, 0, 0, 0, 27, 27, 35, 91, 150, 150, 155, 187, 189, 189, 205, 224, 228, 235, 236, 259, 259, 270, 304, 309, 309, 318, 437, 492, 505, 544, 617, 617, 618, 697, 732], "ζ = 5/12*": [-102, -16, 41, 72, 82, 83, 86, 118, 123, 134, 136, 147, 172, 205, 215, 237, 248, 267, 268, 271, 303, 307, 311, 314, 349, 350, 416, 439, 460, 527, 528, 589, 610, 612, 739, 750], "ζ = 1/2": [-102, -31, 43, 73, 81, 85, 86, 117, 128, 134, 146, 150, 164, 211, 213, 235, 253, 263, 268, 277, 303, 309, 311, 312, 362, 362, 400, 448, 464, 526, 534, 588, 609, 610, 737, 749], "ζ = 1": [-18, -18, 14, 14, 25, 25, 74, 74, 93, 111, 114, 114, 169, 209, 209, 210, 215, 215, 225, 239, 258, 258, 276, 311, 311, 317, 317, 461, 484, 504, 617, 617, 618, 618, 645, 734]}, "(ζ, ζ, 0)": {"ζ = 0": [-29, -23, 0, 0, 0, 27, 27, 35, 91, 150, 150, 155, 187, 189, 189, 205, 224, 228, 235, 236, 259, 259, 270, 304, 309, 309, 318, 437, 492, 505, 544, 617, 617, 618, 697, 732], "ζ = 1/4": [-122, -48, 33, 43, 57, 66, 90, 112, 114, 129, 138, 139, 152, 185, 204, 208, 239, 247, 287, 299, 300, 317, 328, 334, 366, 373, 400, 416, 451, 512, 523, 588, 611, 612, 766, 768], "ζ = 1/2": [-166, -137, -111, -61, 24, 27, 71, 82, 89, 121, 124, 148, 154, 154, 181, 220, 227, 265, 308, 321, 332, 352, 363, 420, 428, 431, 434, 443, 444, 502, 506, 580, 603, 604, 784, 790]}, "(0, 0, ζ)": {"ζ = 0": [-29, -29, 0, 0, 0, 27, 27, 35, 35, 139, 150, 150, 187, 187, 189, 206, 224, 224, 228, 236, 259, 259, 270, 309, 309, 318, 318, 452, 492, 505, 617, 617, 618, 618, 645, 734], "ζ = 1/2": [-24, -24, 21, 21, 22, 22, 51, 51, 54, 132, 133, 133, 178, 197, 197, 208, 221, 221, 226, 238, 259, 259, 273, 310, 310, 318, 318, 456, 489, 505, 617, 617, 618, 618, 645, 734], "ζ = 1": [-18, -18, 14, 14, 25, 25, 74, 74, 93, 111, 114, 114, 169, 209, 209, 210, 215, 215, 225, 239, 258, 258, 276, 311, 311, 317, 317, 461, 484, 504, 617, 617, 618, 618, 645, 734]}}, "density_of_states": {"bin_width_cm-1": 40, "percent_of_modes": [3, 8, 7, 9, 5, 8, 7, 7, 7, 5, 3, 4, 3, 3, 3, 6, 0, 0, 3, 2], "percent_imaginary": 6.7}, "mean_frequency_cm-1": null, "zero_point_energy_meV_per_atom": null, "vibrational_entropy_J_per_K_mol_atoms": null, "isochoric_heat_capacity_J_per_K_mol_atoms": null}, "structure": {"cell": {"a": 4.035, "c": 20.705}, "sites": [["Sr", "2a", 0, 0, 0], ["Pr", "4e", 0, 0, 0.1823], ["Sc", "4e", 0, 0, 0.4016], ["O", "2b", 0, 0, 0.5], ["O", "4e", 0, 0, 0.293], ["O", "8g", 0, 0.5, 0.1084]], "relaxed_in": "r²SCAN", "starting_structure": "a calculated one from the Open Quantum Materials Database"}, "ground_state": {"method": "r²SCAN", "program": "our DFT code", "energy_above_hull_meV_per_atom": 49, "magnetic_order_without_4f_moments": "none"}, "notes_on_the_results": {"notes": ["There are imaginary modes at 10 of the 10 wavevectors that were calculated. The lowest calculated mode is 166i cm⁻¹ at q = (1/2, 1/2, 0). It has 87% of its kinetic energy on O and 13% on Pr. O moves furthest. So the crystal would distort at 0 K, unless zero-point motion prevents it. Heat can make such a structure stable, which harmonic phonons can't show.", "The sums over the modes don't count as values, since they need every mode to be real. With every imaginary mode, which is 6.7% of all, taken as a real one of the same size, the sums over the zone give a mean frequency of 293 cm⁻¹, a zero-point energy of 54.5 meV per atom, and at 298 K an entropy of 26.4 and a heat capacity of 20.4 J/(K·mol of atoms). The lowest gap in the spectrum runs from 492 to 502 cm⁻¹."]}, "run_times": {"this_property": ["Our DFT code, r²SCAN single point, 13 runs (12 atoms, 128 k-points): 18 to 45 s each on 4 vCPUs (AMD EPYC), summing to 7.3 min.", "Our DFT code, r²SCAN single point, 63 runs: from 11 s (24 atoms, 64 k-points) to 40 s (48 atoms, 32 k-points) on 16 vCPUs, summing to 28 min.", "Our DFT code, r²SCAN DFPT permittivity and Born charges with their ground state (12 atoms, 64 k-points, 128-point k-mesh for the field's response in a reduced basis, 480-point k-mesh for the sum of the electric susceptibility): 77 s on 16 vCPUs (AMD EPYC).", "phonopy, phonon spectrum and thermal properties from given force constants (12 atoms): 3 s on 4 vCPUs (AMD EPYC).", "phonopy, phonon density of states from given force constants (12 atoms): 3 s on 4 vCPUs (AMD EPYC).", "phonopy, phonon dispersion from given force constants (12 atoms): 3 s on 4 vCPUs (AMD EPYC).", "Together these used 8.4 vCPU-hours."]}}